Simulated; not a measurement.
{"formula": "C14H8N6O4Pb", "space_group": "P2_12_12", "property": "electric field gradients and quadrupole couplings", "method": {"name": "r²SCAN+rVV10", "program": "dft", "known_error": "In our tests on 74 crystals, 83 quadrupole couplings of various elements lay typically 10% from the measured ones, and within 25% four times in five, though small ones can be far off."}, "notes": ["The gradients are for atoms at rest. Vzz is the tensor's principal value of largest size. A coupling is the size of eQVzz/h, for the isotope's tabulated quadrupole moment Q (Stone, IAEA, INDC(NDS)-0833, 2021). A site's number counts its element's sites in the structure's order.", "Spin–orbit coupling is left out, which can move the gradients at and beside Pb. In our tests it moved some heavy elements' by next to nothing, and Bi's in Bi₂Se₃ by over half.", "We haven't compared a gradient at Pb with measurement, so the known error doesn't cover it.", "Our tests had no ²H, and no ¹⁴N in a molecule. Where water or a CH₃, NH₃ or NH₄ group turns, a measured coupling is an average, and can be far smaller.", "The remaining notes are on the crystal's structure and ground state.", "The gap in r²SCAN+rVV10 is typically 20 to 30% too narrow, by our tests."], "caution": "Some of these results are doubtful; see the notes after them.", "structure": {"cell": {"a": 11.729, "b": 15.03, "c": 3.647}, "sites": [["Pb", "2a", 0, 0, 0.1686], ["C", "4c", 0.078, 0.3842, 1.0055], ["C", "4c", 0.0795, 0.2225, 0.1431], ["C", "4c", 0.1343, 0.3047, 0.1438], ["C", "4c", 0.1943, 0.8953, 0.7457], ["C", "4c", 0.203, 0.7327, 0.5902], ["C", "4c", 0.2356, 0.1543, 0.3993], ["C", "4c", 0.2464, 0.3101, 0.2762], ["O", "4c", 0.0225, 0.6143, 0.8947], ["O", "4c", 0.0884, 0.9008, 0.643], ["N", "4c", 0.1289, 0.1488, 0.2662], ["N", "4c", 0.1443, 0.4579, 1.0032], ["N", "4c", 0.2448, 0.9657, 0.8848], ["H", "4c", -0.0058, 0.2164, 0.0307], ["H", "4c", 0.1056, 0.5171, 0.9298], ["H", "4c", 0.1166, 0.7327, 0.488], ["H", "4c", 0.2283, 0.5928, 0.4983]], "relaxed_in": "r²SCAN+rVV10", "starting_structure": "a measured one from the Crystallography Open Database"}, "values": {"sites": {"Pb": {"Vzz_1e21_V_per_m2": 7.91, "asymmetry": 0.96}, "C1": {"Vzz_1e21_V_per_m2": 2.73, "asymmetry": 0.67}, "C2": {"Vzz_1e21_V_per_m2": 3.37, "asymmetry": 0.59}, "C3": {"Vzz_1e21_V_per_m2": 2.38, "asymmetry": 0.25}, "C4": {"Vzz_1e21_V_per_m2": 1.88, "asymmetry": 0.75}, "C5": {"Vzz_1e21_V_per_m2": 3.28, "asymmetry": 0.14}, "C6": {"Vzz_1e21_V_per_m2": 3.37, "asymmetry": 0.77}, "C7": {"Vzz_1e21_V_per_m2": 3.23, "asymmetry": 0.23}, "O1": {"Vzz_1e21_V_per_m2": -12.8, "asymmetry": 0.72, "isotope": "17O", "quadrupole_coupling_size_MHz": 7.9, "highest_NQR_line_MHz": 2.19}, "O2": {"Vzz_1e21_V_per_m2": 12.5, "asymmetry": 0.72, "isotope": "17O", "quadrupole_coupling_size_MHz": 7.76, "highest_NQR_line_MHz": 2.15}, "N1": {"Vzz_1e21_V_per_m2": -8.42, "asymmetry": 0.31, "Vzz_axis": "at 59° to its shortest bond (to C)", "isotope": "14N", "quadrupole_coupling_size_MHz": 4.16, "highest_NQR_line_MHz": 3.45}, "N2": {"Vzz_1e21_V_per_m2": 6.86, "asymmetry": 0.95, "Vzz_axis": "towards a neighbouring N", "isotope": "14N", "quadrupole_coupling_size_MHz": 3.39, "highest_NQR_line_MHz": 3.35}, "N3": {"Vzz_1e21_V_per_m2": 8.52, "asymmetry": 0.99, "isotope": "14N", "quadrupole_coupling_size_MHz": 4.21, "highest_NQR_line_MHz": 4.2}, "H1": {"Vzz_1e21_V_per_m2": 2.76, "asymmetry": 0.06, "isotope": "2H", "quadrupole_coupling_size_MHz": 0.191, "highest_NQR_line_MHz": 0.146}, "H2": {"Vzz_1e21_V_per_m2": 2.57, "asymmetry": 0.22, "isotope": "2H", "quadrupole_coupling_size_MHz": 0.177, "highest_NQR_line_MHz": 0.143}, "H3": {"Vzz_1e21_V_per_m2": 2.91, "asymmetry": 0.04, "isotope": "2H", "quadrupole_coupling_size_MHz": 0.201, "highest_NQR_line_MHz": 0.153}, "H4": {"Vzz_1e21_V_per_m2": 2.77, "asymmetry": 0.06, "isotope": "2H", "quadrupole_coupling_size_MHz": 0.192, "highest_NQR_line_MHz": 0.147}}}, "ground_state": {"method": "r²SCAN+rVV10", "program": "dft", "energy_above_hull_meV_per_atom": 237, "magnetic_order": "none"}, "notes_on_the_results": {"notes": ["By Löwdin's projections, N1's p orbital along the axis of Vzz holds 1.55 electrons, and the two across it 1.16 each on average; N2's p orbital along the axis of Vzz holds 1.07 electrons, and the two across it 1.42 each on average; N3's p orbital along the axis of Vzz holds 0.99 electrons, and the two across it 1.42 each on average. These counts move charge from anions to cations, so they compare only between sites with like neighbours, and to about 0.03 electron. In our tests such counts followed large changes of a gradient, but not always those of about 10%.", "Where the asymmetry is near 1, Vzz's sign and axis say little."]}, "run_times": {"this_property": ["r²SCAN+rVV10 single point with electric field gradients (66 atoms, 72 k-points): 22 s on 16 vCPUs (AMD EPYC).", "r²SCAN+rVV10 single point (66 atoms, 72 k-points): 82 s on 16 vCPUs (Intel Xeon).", "Together these used 28 vCPU-minutes."]}}